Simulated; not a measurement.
{"formula": "BaMgSbH", "space_group": "P3m1", "property": "effective masses", "method": {"name": "r²SCAN+rVV10 without spin–orbit coupling or phonons, as the bare bands' conductivity masses, averaged over each edge's carriers at 300 K", "program": "The DFT code and BoltzTraP2 26.3.1", "known_error": "In our tests against HSE06 with spin–orbit coupling, r²SCAN's mean masses were 8% off for the electrons of 12 semiconductors and 13% off for the holes of nine, which were mostly too light."}, "notes": ["A carrier's mass is the harmonic mean over directions.", "The distance to the next band is the least at one k-point, among the states within 0.1 eV of the edge.", "Spin–orbit coupling on its heavy atoms can change the masses markedly.", "Coordinates of k are in the reciprocal axes of the conventional cell.", "The remaining notes are on the crystal's structure and ground state.", "The gap in r²SCAN+rVV10 is typically 20 to 30% too narrow, by our tests."], "values": {"electron_mass_mₑ": 0.39, "electron_masses_by_direction_mₑ": {"in the ab plane": 0.31, "along c": 0.78}, "electron_density_of_states_mass_mₑ": 1.5, "effective_density_of_conduction_states_at_300_K_per_cm3": 4.6e+19, "conduction_bottom_at": "near k = (0.44, 0, 0.21)", "distance_to_the_next_conduction_band_eV": 1.05, "hole_mass_mₑ": 0.67, "hole_masses_by_direction_mₑ": {"in the ab plane": 0.51, "along c": 1.8}, "hole_density_of_states_mass_mₑ": 0.69, "effective_density_of_valence_states_at_300_K_per_cm3": 1.4e+19, "valence_top_at": "A", "distance_to_the_next_valence_band_eV": 0.2}, "structure": {"cell": {"a": 4.75, "c": 5.181}, "sites": [["Ba", "1a", 0, 0, 0], ["Mg", "1b", "1/3", "2/3", 0.4429], ["Sb", "1c", "2/3", "1/3", 0.5404], ["H", "1b", "1/3", "2/3", 0.0746]], "relaxed_in": "r²SCAN+rVV10", "starting_structure": "a calculated one, made by putting other elements into a structure from the Materials Project or the Crystallography Open Database and relaxing it with the learned potential PET-OMat"}, "ground_state": {"method": "r²SCAN+rVV10", "program": "dft", "energy_above_hull_meV_per_atom": 0, "magnetic_order": "none"}, "run_times": {"this_property": ["r²SCAN+rVV10 single point with band energies, 6 runs (4 atoms, 5×5×5 k-mesh): from 4 s (bands at 1 k-point) to 12 s (bands at 320 k-points) on 4 vCPUs (Intel Xeon), summing to 58 s.", "BoltzTraP2, band interpolation and Boltzmann transport (4 atoms, 4 bands, 549 irreducible k-points): 9 s on 4 vCPUs (Intel Xeon).", "Together these used 4.5 vCPU-minutes."]}}